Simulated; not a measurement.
{"formula": "PdP2O6", "space_group": "Pmna", "property": "Seebeck coefficient against doping and temperature", "of": {"carriers": "holes"}, "method": {"name": "Boltzmann equation at a constant relaxation time, on HSE06's bands with spin–orbit coupling, as our own script fitted them to its levels and r²SCAN's", "program": "The DFT code and BoltzTraP2 26.3.1", "known_error": "In our only tests with gaps over 1 eV in r²SCAN, on three oxides and TiCoSb, whose gaps reach 2.2 eV, it fell short of all 14 measured coefficients, typically by a third. Our checks add no k-points between the lines that a note describes, so a value can occasionally be off by several times what they show, above all where many bands cross near an edge, as in a supercell."}, "notes": ["Each mass is that of one parabolic band with as many holes and the same conductivity or Seebeck coefficient.", "While one sign of carrier conducts, the coefficient depends on how the relaxation time changes with energy, and not on its length. The second set of values has scattering in proportion to the density of states, which in doped crystals missed measurements by more, nearly always falling short, and sometimes had the wrong sign.", "Doping only moves the Fermi level in the static crystal's bands, which is crude at 10²¹ per cm³. Phonon drag and polarons are left out, and whether the crystal can be so doped or so heated isn't calculated.", "The remaining notes are on the crystal's structure and ground state.", "In our tests on compounds of Rh, Ir, Pd, Pt or Au with oxygen or a halogen, the gap in r²SCAN was typically 30 to 50% narrower than HSE06's, which may itself be too wide."], "caution": "Some of these results are doubtful; see the notes after them.", "structure": {"cell": {"a": 12.493, "b": 4.583, "c": 4.271}, "sites": [["Pd", "2a", 0, 0, 0], ["P", "4f", 0.1722, 0.5, 0], ["O", "4g", 0.25, 0.3523, 0.25], ["O", "8i", 0.1135, 0.2642, 0.8287]], "relaxed_in": "r²SCAN", "starting_structure": "a measured one from the Crystallography Open Database"}, "values": {"net_doping_per_cm3": [1e+18, 1e+19, 1e+20, 1e+21], "seebeck_coefficient_microvolt_per_K": {"300 K": [780, 582, 384, 187], "600 K": [828, 630, 431, 232], "900 K": [846, 647, 449, 248]}, "seebeck_coefficient_with_scattering_by_density_of_states_microvolt_per_K": {"300 K": [761, 563, 365, 173], "600 K": [831, 633, 434, 238], "900 K": [858, 659, 461, 262]}, "seebeck_coefficient_by_axis_microvolt_per_K": {"a": {"300 K": [null, null, null, null], "600 K": [null, null, null, null], "900 K": [null, null, null, null]}, "b": {"300 K": [772, 574, 375, 179], "600 K": [829, 631, 432, 234], "900 K": [852, 653, 454, 255]}, "c": {"300 K": [792, 594, 395, 197], "600 K": [826, 628, 429, 228], "900 K": [836, 638, 439, 237]}}, "conductivity_over_relaxation_time_1e18_per_ohm_m_s": {"300 K": [0.004, 0.04, 0.39, 3.7], "600 K": [0.003, 0.03, 0.3, 2.8], "900 K": [0.0024, 0.024, 0.24, 2.3]}, "conductivity_over_relaxation_time_by_axis_1e18_per_ohm_m_s": {"a": {"300 K": [null, null, null, null], "600 K": [null, null, null, null], "900 K": [null, null, null, null]}, "b": {"300 K": [0.0068, 0.068, 0.68, 6.2], "600 K": [0.005, 0.05, 0.5, 4.7], "900 K": [0.0041, 0.041, 0.41, 3.9]}, "c": {"300 K": [0.005, 0.05, 0.5, 4.9], "600 K": [0.004, 0.04, 0.39, 3.8], "900 K": [0.0031, 0.031, 0.31, 3.0]}}, "fermi_level_below_the_valence_band_top_eV": {"300 K": [-0.18, -0.12, -0.06, 0.0], "600 K": [-0.41, -0.29, -0.17, -0.04], "900 K": [-0.65, -0.47, -0.29, -0.11]}, "conductivity_mass_in_electron_masses": {"300 K": [7.1, 7.1, 7.2, 7.6], "600 K": [9.4, 9.4, 9.5, 9.9], "900 K": [12, 12, 12, 12]}, "seebeck_mass_in_electron_masses": {"300 K": [9.2, 9.2, 9.2, 8.6], "600 K": [6.7, 6.7, 6.6, 6.3], "900 K": [5.1, 5.1, 5.1, 4.8]}, "highest_power_factor_over_relaxation_time_1e10_W_per_m_K2_s": {"300 K": 13, "600 K": 15, "900 K": 14}, "doping_at_that_power_factor_per_cm3": {"300 K": 1e+21, "600 K": 1e+21, "900 K": 1e+21}, "seebeck_coefficient_at_that_power_factor_microvolt_per_K": {"300 K": 187, "600 K": 232, "900 K": 248}, "gap_of_these_bands_eV": 3.95}, "ground_state": {"method": "r²SCAN", "program": "dft", "energy_above_hull_meV_per_atom": 0, "magnetic_order": "none"}, "notes_on_the_results": {"notes": ["The holes are so heavy that they may hop rather than move in bands, which the calculation assumes.", "The bands are r²SCAN's, corrected by a fit to HSE06's own levels at 38 k-points. Near the edges the fit misses a point that is left out of it by about 3 meV, on average.", "The bands have a gap of 3.95 eV, against a gap of 2.17 eV in r²SCAN with spin–orbit coupling.", "The sums count the calculated bands' states within 1.2 eV of the band edges, with BoltzTraP2's limit on the Fermi function's argument (fd._FD_XMAX) set to 60. For the second set, our script finds the mean squared velocity at each energy in bins of 0.005 meV, on up to eight randomly shifted k-meshes.", "BoltzTraP2 interpolated the bands from 450 k-points that symmetry leaves distinct, and misses further points near the edges by about 1 meV. The crystal's lattice planes lie up to 12.5 Å apart, so each k-point near a band edge was put on a line of 16 across the zone, at right angles to those planes. As a check, the sums were repeated with lines of half as many, and with a Fourier series that is smoother from one line to the next, each time with other random shifts. That changes the given tables of Seebeck coefficients and conductivities by 4% or less, with a coefficient's size taken as at least 86 μV/K and at most 500. The values along an axis are null wherever it conducts under 2% as well as the best, since the fit's errors of a few meV can exceed the bands' own dispersion along it.", "The values without an axis are for grains of all orientations side by side. It can conduct under 5% as well along a as it does at best, so the coefficient there is of little use.", "The highest power factor is sought among the dopings of 10¹⁷ to 10²¹ per cm³ that give the coefficient the carriers' own sign, and leave the Fermi level within 0.5 eV of the gap. At 300, 600 and 900 K it is still rising at one of those limits."]}, "run_times": {"this_property": ["r²SCAN+SOC single point with band energies, 4 runs (18 atoms, 40 k-points): from 12 s (bands at 8 k-points) to 21 s (bands at 69 k-points) on 16 vCPUs (AMD EPYC), summing to 67 s.", "Gaussian-process model of a hybrid's correction to the bands, 3 runs: 1 s each on 4 vCPUs (Intel Xeon), summing to 3 s.", "HSE06+SOC single point with band energies, 2 runs (18 atoms, 18 k-points, light settings): 71 s (bands at 12 k-points) and 1.8 min (bands at 18 k-points) on 16 vCPUs (AMD EPYC).", "r²SCAN+SOC single point with band energies, 4 runs (18 atoms, 40 k-points): from 39 s (bands at 92 k-points) to 1.8 min (bands at 91 k-points) on 16 vCPUs (Intel Xeon), summing to 4.0 min.", "BoltzTraP2, band interpolation and Boltzmann transport, 3 runs (18 atoms, 10 bands): from 22 s (250 irreducible k-points) to 28 s (450 irreducible k-points) on 4 vCPUs (Intel Xeon), summing to 78 s.", "Together these used 2.2 vCPU-hours."]}}